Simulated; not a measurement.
{"formula": "Li3GaN2", "space_group": "Ia-3", "property": "band gap under pressure", "method": {"name": "r²SCAN, from cells of slightly less and more volume with the shape and atoms relaxed, at 0 K", "program": "dft", "known_error": "In our tests of r²SCAN on nine mostly stiff crystals without moments, the gap's dE/d ln V was on average 1.0 eV from the measured one and its dE/dP 7 meV per GPa, though a soft crystal's error per GPa can be many times that."}, "notes": ["The remaining notes are on the crystal's structure and ground state.", "The gap in r²SCAN is typically 20 to 30% too narrow, by our tests."], "caution": "Some of these results are doubtful; see the notes after them.", "values": {"gap_slope_with_pressure_meV_per_GPa": null, "gap_slope_with_log_volume_eV": null, "least_direct_gap_slope_with_log_volume_eV": null, "hydrostatic_bulk_modulus_GPa": 108}, "structure": {"cell": {"a": 9.559}, "sites": [["Li", "48e", 0.1147, 0.1464, 0.3776], ["Ga", "16c", 0.118, 0.118, 0.118], ["N", "8a", 0, 0, 0], ["N", "24d", 0.2274, 0, 0.25]], "relaxed_in": "r²SCAN", "starting_structure": "a measured one from the Crystallography Open Database"}, "ground_state": {"method": "r²SCAN", "program": "dft", "energy_above_hull_meV_per_atom": 0, "band_gap_eV": 3.07, "magnetic_order": "none"}, "notes_on_the_results": {"notes": ["With 2% less and more volume (steps of 0.02 in ln V), and the shape and atoms relaxed, the pressure changes by +2.27 and −2.07 GPa, which is a bulk modulus of 108 GPa.", "The r²SCAN gap changes by +84 meV when squeezed and by −106 meV when stretched. Those make no single slope. The squeezed side alone gives a dE/d ln V of −4.19 eV and the stretched side −5.29, and neither counts as a result.", "The least direct gap changes by +84 meV when squeezed and by −106 meV when stretched. Those make no single slope. The squeezed side alone gives a dE/d ln V of −4.19 eV and the stretched side −5.29, and neither counts as a result."]}, "run_times": {"this_property": ["r²SCAN relaxation in a fixed cell, 3 runs (48 atoms, 5×5×5 k-mesh): from 16 s (3 steps) to 24 s (5 steps) on 16 vCPUs (AMD EPYC), summing to 60 s.", "r²SCAN single point with band energies, 3 runs (48 atoms, 3×3×3 k-mesh, bands at 8 k-points): 7 to 9 s each on 16 vCPUs (AMD EPYC), summing to 25 s.", "Together these used 23 vCPU-minutes."]}}